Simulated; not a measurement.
{"formula": "Bi2MgS4", "space_group": "C2/m", "property": "point defect", "of": {"defect": "Bi vacancy", "site": ["Bi", "4i", 0.3532, 0, 0.1367]}, "method": {"name": "r²SCAN supercell at one k-point, searched from several starting structures in PBEsol, corrected for its size, and set against HSE06's band edges", "program": "VASP 6.6.1, with our DFT code for the band edges and the permittivity, and pydefect 0.10.1 for the correction"}, "notes": ["Only the nearest neighbours are listed, so longer bonds may be left out.", "The remaining notes are on the crystal's structure and ground state.", "Without spin–orbit coupling, the gap in r²SCAN of a compound of Pb, Bi or Po can be far wider than the real one, as it is in PbTe and Bi₂Te₃.", "With spin–orbit coupling a gap in r²SCAN is usually too narrow, so it needn't be nearer the real one than the gap without."], "caution": "Some of these results are doubtful; see the notes after them.", "structure": {"cell": {"a": 12.774, "b": 3.919, "c": 15.033, "beta": 114.83}, "sites": [["Bi", "4i", 0.222, 0, 0.37], ["Bi", "4i", 0.3532, 0, 0.1367], ["Mg", "2a", 0, 0, 0], ["Mg", "2c", 0, 0, 0.5], ["S", "4i", 0.0099, 0, 0.1717], ["S", "4i", 0.1659, 0, 0.6766], ["S", "4i", 0.3441, 0, 0.9605], ["S", "4i", 0.3936, 0, 0.5476]], "relaxed_in": "r²SCAN", "starting_structure": "a calculated one from the Open Quantum Materials Database"}, "values": {"host_band_gap_eV": 2.33, "stable_charges": [1, -1, -3], "transition_levels": [{"charges": "+1/-1", "above_valence_band_eV": 0.85, "below_conduction_band_eV": 1.48}, {"charges": "-1/-3", "above_valence_band_eV": 0.95, "below_conduction_band_eV": 1.38}], "formation_energy_with_fermi_level_at_valence_band_top_eV": {"+1": 0.85, "0": 2.35, "-1": 2.56, "-3": 4.46}, "formation_energy_with_fermi_level_in_mid_gap_eV": 0.97, "growth_for_these_energies": {"favours_the_defect": "most", "chemical_potentials_from_elements_at_0_K_eV": {"Bi": -1.09}, "in_equilibrium_with": ["elemental S", "solid MgS from the Materials Project"]}, "opposite_growth": {"chemical_potentials_from_elements_at_0_K_eV": {"Bi": 0.0}, "in_equilibrium_with": ["elemental Bi"], "adds_to_formation_energy_eV": 1.09}}, "ground_state": {"method": "r²SCAN", "program": "our DFT code", "energy_above_hull_meV_per_atom": 0, "magnetic_order": "none"}, "notes_on_the_results": {"notes": ["Charges from +1 to −3 were calculated, in a supercell of 70 atoms whose images lie 11.7 Å apart. There, at one mean-value k-point, away from Γ, VASP relaxed 31 defect structures with PBEsol, and then, with r²SCAN, the best at each charge that the defect held. A relaxation stops, often at its first step in the second functional, once it is predicted to gain under 4 meV more in the first or 8 meV in the second, and that gain is counted. One that runs out of steps may have up to 50 meV left. The size correction (after Kumagai and Oba) uses a static permittivity taken as 22 to 59 by axis. In our DFT code's perturbation theory with r²SCAN a polar vibration is too near zero in frequency to fix the permittivity, and that vibration is taken as real and very soft. Of two sites it is on the one that is lowest at a charge of −3, by 0.05 eV in PBEsol. Its other charges were started only there, and on another site its levels may differ.", "Aligned by the mean electrostatic potential, HSE06's valence-band top lies 0.29 eV below r²SCAN's, and its conduction-band bottom 0.06 eV above r²SCAN's, whose gap is 1.98 eV with the supercell's settings. These values leave out spin–orbit coupling, which narrows the ground state's gap by 0.53 eV. Unless it is said below, a deep level stays put while those edges move, so its depth changes by that edge's shift.", "The level (+1/−1) takes more than one electron at once (negative U), and there the charge 0 lies 0.64 eV higher. The level (−1/−3) takes more than one electron at once (negative U), and there the charge −2 lies 0.23 eV higher with its hole self-trapped (and its self-interaction taken out).", "At a charge of −3, its 5 nearest S (at first 2.60 to 3.04 Å away) move about 0.1 Å outwards. At a charge of −1, one S atom nearby moves 1.2 Å towards the site, and then has 1 S at 2.10 Å and 1 Mg at 2.55 Å. At a charge of +1, one S atom nearby moves 2.3 Å, into the empty site, and then has 2 S at 2.08 Å.", "The following capture's numbers are only for information, and aren't settled, since one of its two states is never stable. At a charge of −2 the defect can capture an electron from the conduction-band bottom, which frees 1.61 eV. The atoms then move, by 4.2 amu^½ Å in mass-weighted distance, and give 0.54 eV to phonons, so the emission peaks at 1.07 eV. Of that relaxation, 0.19 eV is the correction for the cell's size, mostly for the ions' polarisation beyond it. The motion and its forces are only those within the cell. By the forces that set off that motion, the phonons' mean energy is 22 meV, and so the Huang–Rhys factor is 24. That makes the band 0.26 eV wide at half its height in the cold, and 0.40 eV at 300 K. The two states' parabolas cross 0.53 eV up, which is the classical barrier to capture without light. Any error in HSE06's gap passes into these energies. This capture is at the level (−2/−3), 0.72 eV above the valence-band top and 1.61 eV below the conduction-band bottom. That isn't among the levels above, since the state at a charge of −2 misses being stable by 0.23 eV where it comes nearest. In that state the hole traps itself. 70% of its orbital is on one S. The S's 2 bonds to Mg, of 2.67 Å, lengthen by 0.02 Å, and its 2 bonds to Bi, of 2.75 Å, lengthen by 0.25 Å.", "At a charge of +1 at least one starting structure didn't settle, or rearranged the whole cell, and is left out. At a charge of −1 or above, the vacancy's holes can bond the anions around it in many ways. So further starting structures brought those anions together, or moved one towards the empty site. The most promising new structures, if any, were also relaxed in r²SCAN, and count where it finds them clearly lower. A still lower one isn't ruled out.", "With the Fermi level at the valence-band top, the formation energy is 3.74 eV at a charge of −2. By these runs that charge is never stable.", "With the Fermi level less than 0.84 eV below the conduction-band bottom its energy is below zero, so it would form until it had pushed the Fermi level back."], "on_the_method": {"known_error": "This sort of defect wasn't checked systematically, but donors' levels deeper than 0.1 eV were 0.4 eV from measured ones on average, and anion vacancies' 0.6 eV; formation energies were 0.5 eV off for Schottky and Frenkel pairs, nearly all in halides, and a like calculation of neutral oxygen vacancies was 0.8 eV off."}}, "run_times": {"this_property": ["Our DFT code, r²SCAN single point (14 atoms, 36 k-points): 9 s on 4 vCPUs (AMD EPYC).", "Our DFT code, r²SCAN single point (14 atoms, 144 k-points): 7 s on 16 vCPUs (AMD EPYC).", "Our DFT code, HSE06 single point with band energies (14 atoms, 36 k-points, bands at 6 k-points): 2.5 min on 16 vCPUs (AMD EPYC).", "Our DFT code, r²SCAN single point with band energies (14 atoms, 64 k-points, bands at 4 k-points): 16 s on 4 vCPUs (AMD EPYC).", "Our DFT code, r²SCAN DFPT Γ-point phonons, permittivity and Born charges with their ground state (14 atoms, 54 k-points, further k-points of its own for the field's response): 65 s on 16 vCPUs (AMD EPYC).", "Our DFT code, r²SCAN DFPT Γ-point phonons with their ground state (14 atoms, 225 k-points): 88 s on 16 vCPUs (AMD EPYC).", "pydefect, finite-size charge corrections, 38 runs: 2 to 8 s each on 4 vCPUs, summing to 1.7 min.", "Its runs, timed or not, include those on the perfect crystal, and any on an element, but not those behind its hull of competing phases."]}}